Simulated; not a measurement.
{"formula": "Zr2PdCu", "space_group": "Amm2", "property": "magnetic ground state among collinear orders", "method": {"name": "r²SCAN", "program": "dft", "known_error": "On metals with no moment on V to Ni or in an f shell in our tests, it told rightly whether a magnet has a net moment or is an antiferromagnet in 4 of 7, gave moments to 7 of 18 that have no magnetic order, and made weak magnets' moments several times too large. Its competing phases and elements may have used any of our builds. Put on one zero, their energies agreed within 0.13 meV per atom in nine of ten, but about one magnetic run in fifty ended in another state."}, "notes": ["The moments are spins alone, and a site's is that within a sphere whose radius is about 0.4 of its atom's shortest bond.", "A label such as Zr1 counts that element's sites, in the structure's order."], "caution": "Some of these results are doubtful; see the notes after them.", "values": {"magnetic_order": "antiferromagnetic", "kind_of_order_is_decided_in_this_method": false, "net_moment_μB_per_formula_unit": 0.0, "site_moments_μB": {"Zr1": [0.17, -0.17], "Zr2": [0.09, -0.09], "Cu": [0.04, -0.04]}, "list_of_orders": [{"order": "the ground state's order (spins opposed in half of the Zr1–Zr1 pairs at 5.41 Å)", "energy_meV_per_magnetic_atom": -3.9}, {"order": "parallel spins (0.1 μB on Zr)", "energy_meV_per_magnetic_atom": -2.4}, {"order": "no moments", "energy_meV_per_magnetic_atom": 0}]}, "structure": {"cell": {"a": 4.249, "b": 3.342, "c": 10.328}, "sites": [["Zr", "2a", 0, 0, 0], ["Zr", "2b", 0.5, 0, 0.2889], ["Pd", "2a", 0, 0, 0.7217], ["Cu", "2b", 0.5, 0, 0.5615]], "relaxed_in": "r²SCAN", "starting_structure": "a calculated one from the Alexandria database"}, "ground_state": {"method": "r²SCAN", "program": "dft", "energy_above_hull_meV_per_atom": 34}, "notes_on_the_results": {"notes": ["By their coarse meshes of k-points, the list's energies can be several meV off.", "The magnetic order is undecided, since the lowest states are too close to rank with confidence. One of them has a net moment of 0.6 μB per formula unit, and the values are for another. Spins are parallel out to 3.47 Å, and opposed in all of the Zr1–Zr2 pairs at 3.66 Å and in none of the Zr1–Zr1 pairs at 4.25 Å. The spins form (001) layers 2.2 to 3.0 Å apart, two up and two down. DFT often gives a metal weak moments that the real one lacks, so this one's may not be real.", "This is the lowest state found from nine collinear starts. The list's distances and energies, per Zr, are from rougher runs with fewer k-points, on the structure relaxed from parallel spins. With the two compared states relaxed and with the full k-points, this state lies 1.0 meV per Zr below parallel spins."]}}